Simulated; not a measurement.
{"formula": "Fe5Co3", "space_group": "I4/mmm", "property": "plasma frequency and Fermi velocity", "method": {"name": "r²SCAN", "program": "The DFT code and BoltzTraP2 26.3.1", "known_error": "In our tests on 28 metals, its plasma frequencies missed the measured ones by 13% in the median and were mostly too high, most of all in the magnets Fe and FeSn, at 1.7 and 2.6 times the measured."}, "notes": ["BoltzTraP2 interpolated the bands from 3434 irreducible k-points. The sums over the Fermi surface are at 300 K, without spin–orbit coupling. The plasma frequency is Drude's, unscreened. All electrons are taken to have one mean free path λ, which isn't calculated. Correlations that make electrons heavier are left out.", "These are the figures of the magnetic order that is given, and can change much with that order.", "The remaining notes are on the crystal's structure and ground state.", "r²SCAN puts the magnetic metals Cr, Fe and Co too low in energy beside many of their compounds, so one that has been made can seem unstable, most of all where that element is among its competing phases.", "r²SCAN can give a metal moments that are too large, or that the real one lacks, and can choose the wrong order."], "structure": {"cell": {"a": 4.007, "c": 11.352}, "sites": [["Fe", "2a", 0, 0, 0], ["Fe", "8g", 0, 0.5, 0.1254], ["Co", "2b", 0, 0, 0.5], ["Co", "4e", 0, 0, 0.2503]], "relaxed_in": "r²SCAN", "starting_structure": "a calculated one from the Alexandria database"}, "values": {"plasma_frequency_eV": 5.62, "rms_fermi_velocity_1e5_m_per_s": 7.8, "resistivity_times_mean_free_path_1e-16_ohm_m2": 14.9, "lowest_plasma_frequency_eV": 5.48, "highest_plasma_frequency_eV": 5.68, "resistivity_times_mean_free_path_along_best_axis_1e-16_ohm_m2": 14.4, "resistivity_times_mean_free_path_along_worst_axis_1e-16_ohm_m2": 15.9, "spin_polarisation_of_current_percent": 90}, "ground_state": {"method": "r²SCAN", "program": "dft", "energy_above_hull_meV_per_atom": 2, "magnetic_order": "ferromagnetic"}, "notes_on_the_results": {"notes": ["The plasma frequency is 5.68 eV in the ab plane and 5.48 along c, with a root mean square of 5.62.", "The resistivity times λ is 14.4 × 10⁻¹⁶ Ω m² in the ab plane and 15.9 along c, with a harmonic mean of 14.9.", "The mean plasma frequency is 5.47 eV for the majority spin and 1.27 eV for the minority spin, which add in squares. In these sums the two spins have 0.13 and 0.10 states per eV and atom, with root-mean-square velocities of 10.1 and 2.67 × 10⁵ m/s. With one relaxation time, the current's spin polarisation is 90%, in favour of the majority spin."]}, "run_times": {"this_property": ["r²SCAN single point with band energies, 19 runs (8 atoms, 864 k-points, spin-polarised): from 11 s (bands at 187 k-points) to 34 s (bands at 429 k-points) on 16 vCPUs, summing to 5.9 min.", "BoltzTraP2, band interpolation and Boltzmann transport, 4 runs (8 atoms, 15 bands): from 30 s (525 irreducible k-points) to 43 s (1,237 irreducible k-points) on 4 vCPUs (AMD EPYC), summing to 2.3 min.", "BoltzTraP2, band interpolation and Boltzmann transport (8 atoms, 15 bands, 3,434 irreducible k-points): 89 s on 32 vCPUs (AMD EPYC).", "Together these used 2.5 vCPU-hours."]}}